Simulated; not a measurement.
{"formula": "BaPt2GaSn", "space_group": "P4/nmm", "property": "relaxed structure and formation energy", "method": {"name": "r²SCAN", "program": "our DFT code", "known_error": "On alloys and other crystals with few anions or none in our tests, it missed measured formation enthalpies by 0.05 eV per atom and volumes by 1.5% on average. Its competing phases and elements may have used any of our builds. Put on one zero, their energies agreed within 0.13 meV per atom in nine of ten, but about one magnetic run in fifty ended in another state."}, "notes": ["The values with spin–orbit coupling rest on a further run, with no atom moved. All the others leave it out. In our tests on six compounds, our DFT code and VASP differed by 0.01 eV per atom on average in the coupling's effect on the formation energy.", "The hull is built from a list of measured and predicted phases of these elements, in the same method. Most of those were relaxed by a learned potential and then loosely by DFT, which in a few left the potential's cell as it was.", "In our tests the cohesive energies of 22 transition metals missed by 0.4 eV per atom on average, and a compound carries its elements' errors in proportion.", "The states at the Fermi level are averaged over about 0.1 eV.", "A label such as Pt1 counts that element's sites, in the structure's order.", "The formation energy is relative to bcc Ba, fcc Pt, α-Ga and grey Sn.", "Our list of phases has no other structure of this formula, so none was compared.", "r²SCAN puts grey tin, the reference for Sn, about 0.1 eV per atom too far below white tin, the metal (against the real difference in Mehl et al., arXiv:2010.07168). So a metal's formation energy can be about 0.1 eV too high for each Sn atom, as our fit to measured intermetallics also finds, with a wide scatter. That changes its energy above the hull only where elemental Sn is a competing phase."], "structure": {"origin_choice": 2, "cell": {"a": 4.675, "c": 10.451}, "sites": [["Ba", "2c", 0.25, 0.25, 0.2562], ["Pt", "2a", 0.75, 0.25, 0], ["Pt", "2c", 0.25, 0.25, 0.6077], ["Ga", "2b", 0.75, 0.25, 0.5], ["Sn", "2c", 0.25, 0.25, 0.8729]], "relaxed_in": "r²SCAN", "before_relaxation": {"source": "a guess, made by putting other elements into a known structure and scaling its cell", "space_group": "P4/nmm", "origin_choice": 2, "cell": {"a": 4.692, "c": 10.729}, "sites": [["Ba", "2c", 0.25, 0.25, 0.2427], ["Pt", "2a", 0.75, 0.25, 0], ["Pt", "2c", 0.25, 0.25, 0.6336], ["Ga", "2b", 0.75, 0.25, 0.5], ["Sn", "2c", 0.25, 0.25, 0.8832]]}}, "values": {"formation_energy_eV_per_atom": -0.84, "energy_above_hull_meV_per_atom": 55, "cohesive_energy_eV_per_atom": 4.74, "band_gap_eV": 0.0, "states_at_fermi_level_per_eV_per_atom": 0.65, "unenhanced_sommerfeld_coefficient_mJ_per_K2_per_mol_of_atoms": 1.52, "density_g_per_cm3": 10.41, "volume_Å3_per_atom": 22.84, "magnetic_order": "none", "formation_energy_with_spin_orbit_eV_per_atom": -0.809, "band_gap_with_spin_orbit_eV": 0.0, "states_at_fermi_level_with_spin_orbit_per_eV_per_atom": 0.64, "dimensions_of_bonding": 3, "is_polar": false, "nearest_neighbours_Å": {"Pt–Ga": 2.59, "Pt–Sn": 2.69, "Ba–Ga": 3.46}, "neighbours": {"Ba": "4 Ga at 3.46 Å, 9 Pt (4 at 3.55, 4 at 3.60 and 1 at 3.67 Å) and 4 Sn at 3.57 Å [1 more Sn at 4.01 Å]", "Pt1": "4 Sn at 2.69 Å, 4 Pt at 3.31 Å and 4 Ba at 3.55 Å", "Pt2": "4 Ga at 2.59 Å, 1 Sn at 2.77 Å and 5 Ba (4 at 3.60 and 1 at 3.67 Å)", "Ga": "4 Pt at 2.59 Å, 4 Ga at 3.31 Å and 4 Ba at 3.46 Å", "Sn": "5 Pt (4 at 2.69 and 1 at 2.77 Å) and 4 Ba at 3.57 Å [1 more Ba at 4.01 Å]"}, "lowest_mixture_of_other_formulas": [{"formula": "BaPt2Ga2", "space_group": "P2_1/c", "share_of_atoms": 0.5, "formation_energy_eV_per_atom": -0.92, "structure_is_from": "the Materials Project"}, {"formula": "BaPt2Sn2", "space_group": "P2_1/m", "share_of_atoms": 0.5, "formation_energy_eV_per_atom": -0.869, "structure_is_from": "OQMD"}], "energy_above_that_mixture_meV_per_atom": 55}, "notes_on_the_results": {"notes": ["DFT reaches this structure both by itself and after a learned potential has taken the relaxation's first steps. No distortion of lower symmetry was looked for, except any that an order of spins or orbitals brings, so the crystal may be unstable against one.", "No lower state came from starting with parallel spins."]}, "run_times": {"relaxation_and_ground_state": ["The learned potential PET-MAD, first guess at the structure, which DFT may not use (10 atoms): 10 s on 4 vCPUs (Intel Xeon).", "Our DFT code, r²SCAN single point, 6 runs (10 atoms): from 10 s (144 k-points, light settings) to 20 s (144 k-points, spin-polarised, light settings) on 4 vCPUs (AMD EPYC), summing to 98 s.", "Our DFT code, r²SCAN relaxation (10 atoms, 192 k-points, 5 steps): 10 s on 16 vCPUs (AMD EPYC).", "Our DFT code, r²SCAN relaxation (10 atoms, 64 k-points, 5 steps): 13 s on 4 vCPUs (AMD EPYC).", "Our DFT code, r²SCAN single point with band energies (10 atoms, 196 k-points, bands at 121 k-points): 14 s on 16 vCPUs (Intel Xeon).", "Our DFT code, r²SCAN single point with density of states (10 atoms, 72 k-points, 576-point k-mesh for the density of states): 19 s on 4 vCPUs (AMD EPYC).", "Our DFT code, r²SCAN+SOC single point with density of states (10 atoms, 72 k-points, 576-point k-mesh for the density of states): 20 s on 16 vCPUs (AMD EPYC).", "Together these used 21 vCPU-minutes."]}}